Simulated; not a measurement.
{"formula": "BiCuS2", "space_group": "Pnma", "property": "point defect", "of": {"defect": "Cu on Bi's site"}, "method": {"name": "r²SCAN+rVV10 supercell at one k-point, searched from several starting structures in PBEsol, corrected for its size, and set against HSE06's band edges", "program": "VASP 6.6.1, with our DFT code for the band edges and the permittivity, and pydefect 0.10.1 for the correction", "known_error": "This sort of defect wasn't checked systematically, but donors' levels deeper than 0.1 eV were 0.4 eV from measured ones on average, and anion vacancies' 0.6 eV; formation energies were 0.5 eV off for Schottky and Frenkel pairs, nearly all in halides, and a like calculation of neutral oxygen vacancies was 0.8 eV off."}, "notes": ["Charges from 0 to −4 were calculated, in a supercell of 64 atoms whose images lie 9.9 Å apart. There, at one mean-value k-point, away from Γ, VASP relaxed 15 defect structures with PBEsol, and then, with r²SCAN+rVV10, the best at each charge that the defect held. A relaxation stops, often at its first step in the second functional, once it is predicted to gain under 4 meV more in the first or 8 meV in the second, and that gain is counted. One that runs out of steps may have up to 50 meV left. The size correction (after Kumagai and Oba) uses a static permittivity of 17 to 38 by axis.", "The remaining notes are on the crystal's structure and ground state.", "r²SCAN+rVV10 puts Cu's and Ag's filled d levels too high, so such a compound's gap is typically 0.6 to 1.1 eV too narrow, and can close.", "With spin–orbit coupling a gap in r²SCAN+rVV10 is usually too narrow, so it needn't be nearer the real one than the gap without."], "caution": "Some of these results are doubtful; see the notes after them.", "values": {"host_band_gap_eV": 1.3, "stable_charges": [0, -1, -2], "further_charges_may_be_stable": true, "transition_levels": [{"charges": "0/-1", "above_valence_band_eV": 0.01, "below_conduction_band_eV": 1.29, "kind": "probably a shallow acceptor"}, {"charges": "-1/-2", "above_valence_band_eV": 0.19, "below_conduction_band_eV": 1.11}], "formation_energy_with_fermi_level_at_valence_band_top_eV": {"0": 1.67, "-1": 1.68, "-2": 1.87}, "formation_energy_with_fermi_level_in_mid_gap_eV": 0.57, "growth_for_these_energies": {"favours_the_defect": "most", "chemical_potentials_from_elements_at_0_K_eV": {"Cu": -0.05, "Bi": -0.25}, "in_equilibrium_with": ["solid Bi₂S₃ from the Materials Project", "solid Cu₃S₂ (structure by analogy)"]}, "opposite_growth": {"chemical_potentials_from_elements_at_0_K_eV": {"Cu": 0.0, "Bi": -0.09}, "in_equilibrium_with": ["elemental Cu", "solid Bi₂S₃ from the Materials Project"], "adds_to_formation_energy_eV": 0.11}, "unpaired_electrons": {"0": 0, "-1": 1, "-2": 0}}, "structure": {"cell": {"a": 6.18, "b": 3.891, "c": 14.362}, "sites": [["Bi", "4c", 0.2323, 0.25, 0.0623], ["Cu", "4c", 0.2443, 0.25, 0.8285], ["S", "4c", 0.1389, 0.25, 0.4011], ["S", "4c", 0.377, 0.25, 0.6804]], "relaxed_in": "r²SCAN+rVV10", "starting_structure": "a measured one from the Crystallography Open Database"}, "ground_state": {"method": "r²SCAN+rVV10", "program": "our DFT code", "energy_above_hull_meV_per_atom": 0, "magnetic_order": "none"}, "notes_on_the_results": {"notes": ["Aligned by the mean electrostatic potential, HSE06's valence-band top lies 0.55 eV below r²SCAN+rVV10's, and its conduction-band bottom 0.03 eV above r²SCAN+rVV10's, whose gap is 0.72 eV with the supercell's settings. These values leave out spin–orbit coupling, which narrows the ground state's gap by 0.17 eV. Unless it is said below, a deep level stays put while those edges move, so its depth changes by that edge's shift.", "At a charge of 0 and −1 the hole has a wide orbital made of the band's own states, so that hole's energy is counted from the valence-band top, and moves with it from r²SCAN to HSE06.", "At a charge of −2, it has 3 S at 2.22 Å, where Bi had 5 S at 2.57 to 3.13 Å (of which 2 S are now 3.87 Å away), and lies 1.1 Å off the site. At a charge of −1, with one unpaired electron and 33% of the atoms' spin on three Cu and one S, it has 3 S at 2.21 Å, where Bi had 5 S at 2.57 to 3.13 Å (of which 2 S are now 3.91 Å away), and lies 1.1 Å off the site. At a charge of 0, it has 3 S at 2.21 Å, where Bi had 5 S at 2.57 to 3.13 Å (of which 2 S are now 3.89 to 3.94 Å away), and lies 1.1 Å off the site.", "The following capture's numbers are only for information, and aren't settled, since a carrier has a wide orbital, which so small a cell confines. At a charge of −1 the defect can capture an electron from the conduction-band bottom, which frees 1.11 eV. The atoms then move, by 1.8 amu^½ Å in mass-weighted distance, and give 0.09 eV to phonons, so the emission peaks at 1.02 eV. Of that relaxation, 0.06 eV is the correction for the cell's size, mostly for the ions' polarisation beyond it. The motion and its forces are only those within the cell. They relax too little within the cell for the phonons' energy to be told from noise, but by a classical estimate the band is 0.16 eV wide at half its height at 300 K. As it came, that energy is 19 meV, for a Huang–Rhys factor of 4.9, which is only for information. The two states' parabolas cross 2.8 eV up, which is the classical barrier to capture without light. Any error in HSE06's gap passes into these energies.", "Where Cu has a partly filled d or f shell, its levels are less sure, since r²SCAN misplaces such a shell. No run was made at a positive charge, since the search stops where PBEsol shows no level of the defect's own for more holes, so such a state isn't ruled out.", "With the Fermi level less than 0.36 eV below the conduction-band bottom its energy is below zero, so it would form until it had pushed the Fermi level back.", "The level (0/−1) is probably shallow, since nearly all of its depth is the correction for the cell's size. The charge −1 is stable by only 0.09 eV, which is within this method's error, so it may not be stable at all. Each charge's spin was chosen at a k-point that splits degenerate levels, and in PBEsol unless another came close there, so a higher one may be the true one. Only the nearest neighbours are listed, so longer bonds may be left out."]}, "run_times": {"this_property": ["Our DFT code, r²SCAN single point, 2 runs (16 atoms): 7 s (24 k-points) and 14 s (112 k-points) on 4 vCPUs (AMD EPYC).", "Our DFT code, r²SCAN single point with band energies, 2 runs (16 atoms, 80 k-points): 9 s (bands at 52 k-points) and 12 s (bands at 103 k-points) on 16 vCPUs (AMD EPYC).", "Our DFT code, r²SCAN single point with band energies, 2 runs (16 atoms): 16 s (80 k-points, bands at 22 k-points) and 18 s (64 k-points, bands at 4 k-points) on 4 vCPUs (AMD EPYC).", "Our DFT code, HSE06 single point with band energies (16 atoms, 64 k-points, bands at 5 k-points): 2.5 min on 32 vCPUs (AMD EPYC).", "Our DFT code, r²SCAN DFPT Γ-point phonons, permittivity and Born charges with their ground state (16 atoms, 80 k-points, 288-point k-mesh for the density and further k-points of its own for the field's response): 4.0 min on 16 vCPUs (AMD EPYC).", "pydefect, finite-size charge corrections, 17 runs: 2 to 4 s each on 4 vCPUs, summing to 50 s.", "Its runs, timed or not, include those on the perfect crystal, and any on an element, but not those behind its hull of competing phases."]}}